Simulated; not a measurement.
{"material": "amorphous Sb₁₇Ga₇Se₇₆", "family": "selector and phase-change alloys", "design": {"base": "Se", "second": "Sb", "second_percent": 17, "third": "Ga", "third_percent": 7, "fourth": null, "fourth_percent": 0}, "nominal_atomic_percent": {"Ga": 7.0, "Sb": 17.0, "Se": 76.0}, "method": "A learned potential (a NEP) made 4 melts of about 100 atoms at 1400 K. The DFT code then cooled them on r²SCAN+rVV10's own forces, from 1200 to 300 K at 14 K/ps under 0.3 GPa, at Γ, with large-core PAW datasets, a cutoff of 300 eV, a smearing of 0.15 eV, steps of 10 fs and a loose convergence of the electrons. It then relaxed the atoms and the volume at 0 K, with its usual datasets. The load was chosen to bring six trial glasses near their measured densities when a learned potential cooled them. So fast a quench leaves more disorder than a real glass has, and the composition may really crystallise or unmix. The DFT code calculated the cells in r²SCAN+rVV10 at Γ, without spin. A cell counts as relaxed if no force is over 0.15 eV/Å. A learned potential proposes how the ions follow a strain or a field, and directions in which it slides are pinned. That can leave one cell's modulus a fifth too high. The moduli are Voigt's averages, an upper bound. Neighbours are counted within 0.4 Å of the sum of their covalent radii but not across four-membered rings, and their means are over the atoms. The mean bond length averages each kind of bond's median. The formation energy is from the elements' crystals, in the same build and at the same cutoff but on their own k-meshes, with no correction. The electrons' responses are plain r²SCAN's. ε∞ and the Born charges are by perturbation theory, on a shifted 2×2×2 mesh. The spectrum is the DFT code's, of independent electrons on a 2×2×2 mesh, with the empty bands raised by HSE06's shift. Tauc's line is fitted where α is 100,000 to 400,000 per cm. The index is at 1550 nm, from that spectrum alone. The index leaves out the defects' absorption, below the Tauc gap or under 0.25 eV in r²SCAN. From that cut up to the foot of the range of Tauc's fit, or to 0.2 eV above the cut if that is higher, ε₂ is capped by a curve of Tauc's form, (1 − cut/E)², which is scaled to meet the spectrum there, so that ε₂ falls to zero with no step. That shape is a choice. The index's standard error holds the cut and the cap still. A nearly gapless cell's index can be a fifth from the others'. In plain r²SCAN the mean gap of the cells is 1.03 eV at Γ, but 0.97 eV on the spectrum's mesh, so a gap at Γ can overstate a cell's band gap.", "check_against_measurements": "None of these values has been checked against measurements.", "density_g_per_cm3": {"mean": 4.741, "standard_error": 0.046, "cells": 4}, "youngs_modulus_gpa": null, "refractive_index": {"mean": 2.894, "standard_error": 0.029, "cells": 4}, "static_dielectric_constant": {"mean": 15.421, "standard_error": 0.519, "cells": 4}, "tauc_gap_ev": {"mean": 1.473, "standard_error": 0.051, "cells": 4}, "mean_coordination": {"mean": 2.445, "standard_error": 0.01, "cells": 4}, "mean_bond_length_angstrom": {"mean": 2.494, "standard_error": 0.001, "cells": 4}, "formation_energy_ev_per_atom": {"mean": -0.141, "standard_error": 0.002, "cells": 4}, "reuss_lower_bound_on_youngs_modulus_gpa": null, "neighbours": {"Ga": {"Se": {"number": 4.0, "median_distance_angstrom": 2.412}}, "Sb": {"Se": {"number": 3.162, "median_distance_angstrom": 2.633}}, "Se": {"Ga": {"number": 0.368, "median_distance_angstrom": 2.412}, "Sb": {"number": 0.707, "median_distance_angstrom": 2.633}, "Se": {"number": 1.066, "median_distance_angstrom": 2.366}}}, "spectrum": {"note": "Near and below the gap it includes the defect states that so fast a quench leaves. There one cell's transition can dominate, and so coarse a mesh can exaggerate it.", "photon_energy_ev": [0.5, 1.0, 1.5, 2.0, 2.5, 3.0, 3.5, 4.0, 4.5], "epsilon_2": [0.0, 0.0, 0.16, 2.573, 5.697, 8.466, 10.031, 10.38, 9.818]}, "each_cells_hse06_gap_between_levels_at_gamma_ev": [1.299, 1.529, 1.585, 1.573], "hse06_shift_of_the_spectrum_ev": 0.497, "each_cells_refractive_index": [2.912, 2.963, 2.871, 2.828], "notes_on_the_results": {"why_null": "Values of youngs_modulus_gpa and reuss_lower_bound_on_youngs_modulus_gpa that aren't known to be sound are left out.", "remarks": ["HSE06's highest filled and lowest empty levels at Γ may be a defect's.", "HSE06's shift is how much further apart it puts the six levels on each side of the gap, on average, than r²SCAN does.", "Tauc's line is fitted to the cells' mean r²SCAN spectrum of independent electrons, raised by HSE06's shift, where α is 100,000 to 400,000 cm⁻¹.", "The cells that have a spectrum have a mean density of 4.741 g/cm³.", "The index depends on the place and the shape of its cut. With a linear ramp from 0.2 eV below the cut to 0.2 eV above it, in place of the cap, it would be 2.902."]}, "run_times": ["melt and quench on a learned NEP in LAMMPS, and an anneal on PET-MAD-S 1.6, of which only 4 hot melts are used here, 6 runs (100 atoms): 1,101 to 1,150 s each on 4 vCPUs (AMD EPYC).", "r²SCAN+rVV10 dynamics in the DFT code, for one of a quench's four stages, 16 runs (100 atoms): 195 to 269 s each on one H100.", "r²SCAN+rVV10 relaxation, 4 runs (100 atoms): 96 to 109 s each on 8 vCPUs (AMD EPYC).", "r²SCAN optical spectrum and HSE06 levels in the DFT code, 4 runs (100 atoms): 141 to 457 s each on 16 vCPUs (AMD EPYC, Intel Xeon).", "r²SCAN+rVV10 elastic constants in the DFT code, with the ions' moves proposed by the learned potential PET-MAD-S 1.6, 4 runs (100 atoms): 161 to 274 s each on 16 vCPUs (AMD EPYC).", "r²SCAN response to a field in the DFT code, 4 runs (100 atoms): 21 to 23 s each on one H100.", "r²SCAN+rVV10 force constants in the DFT code, along moves proposed by the learned potential PET-MAD-S 1.6, 4 runs (100 atoms): 117 to 210 s each on 16 vCPUs (AMD EPYC, Intel Xeon)."]}